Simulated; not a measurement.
{"formula": "Rb2AgAuCl6", "space_group": "I4/mmm", "property": "spin–orbit splittings at the band edges", "method": {"name": "r²SCAN with spin–orbit coupling", "program": "dft", "known_error": "In our tests on 11 semiconductors with no atom heavier than tellurium, r²SCAN's split-off energies were typically 5% under the measured ones (in Carrier and Wei, arXiv:cond-mat/0403409), while its gaps are usually too narrow, and its spin splittings have had only one test against measurement (Sakano et al., arXiv:1205.3005)."}, "notes": ["The bands, and so the gap, were made self-consistent with spin–orbit coupling, with no atom moved.", "The crystal has an inversion, which with time reversal keeps every level twofold, so no band's spins are split.", "Coordinates of k are in the reciprocal axes of the conventional cell.", "The remaining notes are on the crystal's structure and ground state.", "r²SCAN+rVV10 puts Cu's and Ag's filled d levels too high, so such a compound's gap is typically 1 to 2 eV too narrow, and can close."], "values": {"r²SCAN_gap_without_the_coupling_eV": 0.33, "r²SCAN_gap_with_the_coupling_eV": 0.34, "valence_top_at": "near k = (0.27, 0, 0)", "conduction_bottom_at": "near k = (0.5, 0, 0)", "valence_spin_splitting_meV": 0, "valence_spin_splitting_coefficient_α_eV_Å": 0, "conduction_spin_splitting_meV": 0, "conduction_spin_splitting_coefficient_α_eV_Å": 0}, "structure": {"cell": {"a": 7.106, "c": 10.839}, "sites": [["Rb", "4d", 0, 0.5, 0.25], ["Ag", "2a", 0, 0, 0], ["Au", "2b", 0, 0, 0.5], ["Cl", "4e", 0, 0, 0.2226], ["Cl", "8h", 0.2669, 0.2669, 0]], "relaxed_in": "r²SCAN+rVV10", "starting_structure": "a calculated one from the Open Quantum Materials Database"}, "ground_state": {"method": "r²SCAN+rVV10", "program": "dft", "energy_above_hull_meV_per_atom": 0, "magnetic_order": "none"}, "notes_on_the_results": {"notes": ["Without the coupling, neither edge is a threefold level that lies clear of the other bands, so no split-off energy is given."]}, "run_times": {"this_property": ["r²SCAN single point, 2 runs (10 atoms): 10 s (75 k-points) and 18 s (144 k-points) on 4 vCPUs (Intel Xeon).", "r²SCAN single point with band energies, 2 runs (10 atoms, 72 k-points): 16 s (bands at 15 k-points) and 26 s (bands at 63 k-points) on 4 vCPUs (Intel Xeon).", "r²SCAN+SOC single point with band energies (10 atoms, 75 k-points, with a search for the band edges over many further k-points): 11 s on 16 vCPUs (AMD EPYC).", "Together these used 7.6 vCPU-minutes."]}}